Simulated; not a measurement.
{"formula": "BaDyCuTe3", "space_group": "Cmcm", "property": "electronic permittivity and Born charges", "method": {"name": "HSE06 perturbation theory, with the ions held, on the structure from r²SCAN+rVV10", "program": "our DFT code", "known_error": "In our tests of HSE06 on 19 crystals without moments, the electronic permittivity was typically 2% from the measured one, and at worst 35% too low, but no tested crystal had 4f in the core."}, "notes": ["The structure's stability wasn't tested in HSE06.", "The values leave out spin–orbit coupling.", "The remaining notes are on the crystal's structure and ground state.", "Dy is calculated as trivalent, with its 4f electrons held in the core, so their moment and levels are left out. Its PAW file is pslibrary's, regenerated with an added f projector that was set by agreement with VASP.", "r²SCAN+rVV10 puts Cu's and Ag's filled d levels too high, so such a compound's gap is typically 0.6 to 1.1 eV too narrow, and can close.", "With spin–orbit coupling a gap in r²SCAN+rVV10 is usually too narrow, so it needn't be nearer the real one than the gap without.", "The ground state's values with spin–orbit coupling are our DFT code's without it, plus the changes that VASP finds in r²SCAN, since our DFT code can't add it with our PAW files that hold 4f electrons in the core."], "caution": "Some of these results are doubtful; see the notes after them.", "values": {"electronic_permittivity": null, "refractive_index": null, "principal_refractive_indices": null, "birefringence": null, "reflectance_below_the_gap": null, "electronic_polarisability_Å3_per_formula_unit": null, "electronic_permittivity_tensor": null, "born_charges_e": null}, "structure": {"cell": {"a": 4.401, "b": 14.794, "c": 11.325}, "sites": [["Ba", "4c", 0, 0.2507, 0.25], ["Dy", "4a", 0, 0, 0], ["Cu", "4c", 0, 0.5331, 0.25], ["Te", "4c", 0, 0.9305, 0.25], ["Te", "8f", 0, 0.3628, 0.5609]], "relaxed_in": "r²SCAN+rVV10", "starting_structure": "a calculated one from the Materials Project"}, "ground_state": {"method": "r²SCAN+rVV10", "program": "our DFT code", "energy_above_hull_meV_per_atom": 0, "magnetic_order_without_4f_moments": "none"}, "notes_on_the_results": {"notes": ["The numbers that follow are only as calculated, and are too unsure to count as results. The response to a field didn't converge with the k-points of our usual mesh, and no finer one was run.", "Electronic permittivity ε∞, with the ions held: 7.73 along a, 6.88 along b and 7.68 along c, with a mean of 7.43. Well below the gap and above the vibrations, the mean gives a refractive index of 2.726, and the birefringence is 0.156.", "Born charges in e, as means over directions: Ba +2.96 (principal values +2.62, +2.69 and +3.58), Dy +3.83 (principal values +2.42, +4.48 and +4.60), Cu +0.59, Te1 −2.42 (principal values −3.28, −2.00 and −1.98), Te2 −2.48 (principal values −2.90, −2.60 and −1.94).", "Where the gap without exact exchange is narrow or closed, as it is here, HSE06's electronic permittivity can be far off.", "The remaining notes are on the crystal's structure and ground state.", "The ground state's band edges weren't searched for again with spin–orbit coupling, so its gap with that may be too wide."]}, "run_times": {"this_property": ["Our DFT code, HSE06 single point (12 atoms, 24 k-points): 2.0 min on 16 vCPUs (AMD EPYC).", "Our DFT code, HSE06 DFPT permittivity and Born charges with their ground state (12 atoms, 24 k-points): 21 min on 32 vCPUs (AMD EPYC).", "Our DFT code, r²SCAN DFPT permittivity and Born charges with their ground state, 2 runs (12 atoms): 2.1 min (24 k-points) and 5.9 min (80 k-points, 320-point k-mesh for the field's response in a reduced basis) on 16 vCPUs (AMD EPYC).", "Together these used 14 vCPU-hours."]}}